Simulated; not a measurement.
{"formula": "Sc4Au5Al", "space_group": "P4/mmm", "property": "orbital make-up of the electronic states", "method": {"name": "r²SCAN, with Löwdin's projections of the states", "program": "our DFT code", "known_error": "In our tests on 61 crystals, our DFT code and VASP agreed within 0.05 eV on a centre and 1 point on a share nine times in ten, but another choice of orbitals often changes a share by 10 to 60% of itself, and typically moves a centre by 0.1 eV, or by 0.3 for an early metal's d and 0.7 for a metal's p."}, "notes": ["Our DFT code projects the states on free atoms' orbitals, made orthogonal by Löwdin's method, and our own script averages over energy, so counts and shares are approximate.", "A shell's centre is the mean energy of the middle 80% of its filled states, over all its element's atoms, and its marks are the means around their 10% and 90% points. Its count includes its share of the bonds, so a formally empty shell has one too.", "Energies are from the Fermi level, and states are counted down to −12 eV, or −17 for Sc 3d and Al 3p. A shell may have gaps between its marks, so its centre is a mean and needn't be a level. Weight in a distant band can pull a mark far out, and the centre too.", "Densities of states are of both spins, and are converged to about 5%, except beside narrow peaks and in dips. Those at the Fermi level are averaged over about 0.1 eV, so beside a steep edge they take in its tail.", "The rest of the states lies in shells that aren't named, such as most elements' outer s, or in no orbital, as between the atoms. Most metals' empty p shells aren't projected on, so their neighbours' counts and shares take in part of that weight.", "The d shell of Sc is wide enough to take in part of the neighbours' states, so its weight in the filled states and at the Fermi level can be too high.", "These states are calculated without spin–orbit coupling, which would split Au 5d."], "structure": {"cell": {"a": 3.356, "c": 16.62}, "sites": [["Sc", "2g", 0, 0, 0.1026], ["Sc", "2g", 0, 0, 0.3087], ["Au", "1c", 0.5, 0.5, 0], ["Au", "2h", 0.5, 0.5, 0.2051], ["Au", "2h", 0.5, 0.5, 0.4087], ["Al", "1b", 0, 0, 0.5]], "relaxed_in": "r²SCAN", "starting_structure": "a calculated one from the Alexandria database"}, "values": {"filled_shells": {"Sc 3d": {"electrons_per_atom": 1.9, "centre_eV": -2.54, "lower_mark_eV": -5.9, "upper_mark_eV": -0.3}, "Au 5d": {"electrons_per_atom": 9.6, "centre_eV": -5.31, "lower_mark_eV": -6.3, "upper_mark_eV": -4.1}, "Al 3p": {"electrons_per_atom": 2.5, "centre_eV": -4.18, "lower_mark_eV": -8.0, "upper_mark_eV": -0.6}}, "states_at_the_fermi_level_per_eV_per_atom": 0.58, "mean_states_per_eV_per_atom_in_ranges_from_the_fermi_level": {"−1.5 to 0 eV": 0.48, "−0.3 to 0 eV": 0.51, "0 to 0.3 eV": 0.66, "0 to 1.5 eV": 0.98}, "shares_at_the_fermi_level_percent": {"Sc 3d": 56, "Au 5d": 9, "Al 3p": 7, "the rest": 28}, "states_at_the_fermi_level_per_eV_per_atom_of_its_element": {"Sc 3d": 0.82, "Au 5d": 0.1, "Al 3p": 0.42}}, "ground_state": {"method": "r²SCAN", "program": "our DFT code", "energy_above_hull_meV_per_atom": 90, "magnetic_order": "none"}, "notes_on_the_results": {"notes": ["Within 1.5 eV of the Fermi level the density of states, per eV and atom and averaged over about 0.1 eV, is highest (1.23) at +0.70 eV. Within 1.5 eV of the Fermi level it is lowest (0.35) at the lower end of that range."]}, "run_times": {"this_property": ["Our DFT code, r²SCAN single point with density of states (10 atoms, 363 k-points, 1,600-point k-mesh for the density of states): 19 s on 16 vCPUs (AMD EPYC)."]}}